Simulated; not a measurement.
{"subject": "Diffusion of one In adatom at an A step (with a square microfacet) of Mg(0001)", "series": ["Adatoms at an A step (with a square microfacet) of Mg(0001), in which the adatom changes", "In adatoms at an A step (with a square microfacet) of metals' close-packed faces, in which the substrate's metal changes"], "substrate": "The cell has Mg₁₀₈ and one adatom, in 9.53 × 22.60 Å at 90°, and is 26.3 Å high. It was cut from the hcp crystal (a = 3.177 Å in r²SCAN+rVV10, and r²SCAN+rVV10's c/a of 1.618), with close-packed rows along x, and its lowest 54 atoms are held. The slab is the vicinal (1 0 -1 8) face, whose straight steps have no kinks and lie only four or five rows apart. The clean slab was relaxed in each semilocal method, also from one random shake, which found nothing lower by over 0.02 eV. No other reconstruction was tried, whatever the real face does.", "method": {"r²SCAN+rVV10": "Plane-wave PAW in the DFT code, with a cutoff of 450 eV (the middle of a smooth one), 4 × 2 k-points shifted off Γ, Gaussian smearing of 0.15 eV extrapolated to zero, and a dipole correction. Sites and saddles were run without spin, unless a test of each found a lower magnetic state. Each site and saddle is converged to 0.03 eV/Å on DFT's own forces, and each saddle's DFT curvature along its path is negative or nearly zero, unless a doubt says otherwise. Forces had an SCF tolerance of 1e-6 eV an atom, which is looser than the default. Each energy had the default, and the program's search for lower electronic states.", "PBEsol": "Converged in the same way at its own lattice constant (-0.0%), with a cutoff of 420 eV. Its points began at r²SCAN+rVV10's, and it had no search of its own for other sites or paths.", "RPBE": "Converged in the same way at its own lattice constant (+1.7%), with a cutoff of 420 eV. Its points began at r²SCAN+rVV10's, and it had no search of its own for other sites or paths.", "search": "The learned potential PET-MAD-S v1.6.0, corrected to this case's 35 r²SCAN+rVV10 points, proposed the structures. From 22 unlike places it found 6 sites and traced 4 paths between sites, and 1 exchange with one surface atom, of which DFT followed the lowest if it came within about 0.6 eV of the hops. Every energy here is DFT's, but which sites a saddle joins, and the stability of each point in other directions, rest on that corrected potential.", "left_out": "The energies have no zero-point or thermal part, and no spin–orbit coupling. The cell is neutral, and the surface has no defects but those named."}, "known_errors": ["Against 5 measured barriers along steps, r²SCAN+rVV10's median error is 35% (0.27 eV), and against 10 measured Ehrlich–Schwoebel barriers it is 0.15 eV (120% of their mean size), with 0.68 eV the worst. PBEsol's are 39% and 136%, and RPBE's 30% and 98%. Always guessing the median measured value would err by 18% and 0.05 eV (44%), so both miss our marks. It was noticed afterwards that one measured descent probably counts from a trap at the step's brink. Counted so, r²SCAN+rVV10's median error falls to 0.10 eV (85%), which still misses. Real steps have kinks, at which descent can be easier. On flat faces, mostly of metals, r²SCAN+rVV10's barriers have a median error of 26% against 87 measurements, which misses our mark of 20%.", "Against 26 measured adsorption energies of metal atoms, nearly all on metals, r²SCAN+rVV10's median error is 26% (0.53 eV; always guessing the measured median gives 15%), and it binds too strongly in 21. That misses our mark of 10%.", "A harder search from other starts, begun on another potential, was made for 7 random cases of this sort (1 slower one had not ended, and may do worse). It changed none of 27 barriers by over 0.03 eV, and 1 more had a value in only one of the searches. Rearranged structures are only met by chance, and it met one over 0.1 eV below the usual search's lowest in none of those cases.", "In 4 random cases at steps, one more layer with a finer k-mesh and more vacuum changed barriers by a mean of 0.02 eV (4% of their mean size) and at most 0.05 eV, and adsorption energies by a mean of 0.01 eV (1% or less of their mean size) and at most 0.01 eV. It changed one case's Ehrlich–Schwoebel barriers by more, from +0.09 to -0.06 eV by a hop, and from -0.07 to -0.16 by exchange. Wider terraces weren't tried. "], "meanings": "An adsorption energy is from the clean slab and the free atom, and is negative where the atom binds. The terrace's hop runs along the step, between the first and second rows behind the edge's own, though here its highest saddle lies between the second and the third in r²SCAN+rVV10, PBEsol and RPBE. A barrier for descending counts from the lowest site at the brink, or from the terrace's if the brink has none. An Ehrlich–Schwoebel barrier is the descent's saddle less that of the terrace's hop. In an exchange the adatom takes the place of an atom of the edge, and pushes it out to the step's foot. Exchange on the terrace and along the foot isn't covered, though on some (100) faces it is the terrace's easier move.", "energies_eV": {"barrier for hopping on the terrace": {"r²SCAN+rVV10": 0.044, "PBEsol": 0.043, "RPBE": 0.043}, "barrier for hopping along the step's foot": {"r²SCAN+rVV10": 0.382, "PBEsol": 0.341, "RPBE": 0.279}, "barrier for descending by a hop": {"r²SCAN+rVV10": 0.362, "PBEsol": 0.355, "RPBE": 0.256}, "Ehrlich–Schwoebel barrier, by a hop": {"r²SCAN+rVV10": 0.325, "PBEsol": 0.312, "RPBE": 0.198}, "barrier for descending by exchange": {"r²SCAN+rVV10": 0.035, "PBEsol": 0.006, "RPBE": 0.094}, "Ehrlich–Schwoebel barrier, by exchange": {"r²SCAN+rVV10": -0.002, "PBEsol": -0.036, "RPBE": 0.036}, "energy at the step's foot, from the terrace": {"r²SCAN+rVV10": -0.861, "PBEsol": -0.812, "RPBE": -0.627}, "adsorption energy at the step's foot": {"r²SCAN+rVV10": -2.932, "PBEsol": -2.972, "RPBE": -2.278}}, "agreement_between_methods": ["The barrier for hopping along the step's foot spans 0.103 eV among these 3 methods, or 31% of their mean size.", "They disagree on the sign of the Ehrlich–Schwoebel barrier, by exchange.", "The adsorption energy at the step's foot spans 0.694 eV among these 3 methods, or 25% of their mean size.", "Of descent by a hop and descent by exchange, descent by exchange is lower in r²SCAN+rVV10, PBEsol and RPBE."], "rates_per_second": {"about": "At 25, 100, 250 and 400 °C, for crossing one copy of that saddle from the site that its barrier counts from, by transition-state theory with no tunnelling or recrossing. Every method takes r²SCAN+rVV10's prefactors, which treat the adatom alone, on a held slab, as a quantum harmonic oscillator. The prefactors haven't been checked against measurements, and an error of 0.1 eV in a barrier changes a rate 49-fold at 25 °C and 5.6-fold at 400 °C.", "hopping on the terrace": {"prefactor": "6.5e11, 6.5e11, 6.5e11, 6.5e11 (from vibrations of 0.6, 1.3 and 2.2 THz at the site, and 1.2 and 2.2 THz across the saddle)", "note": "The barrier is under 3 kT from 25 °C in r²SCAN+rVV10, PBEsol and RPBE. The motion is then no longer by separate hops, and the rate is only a scale.", "r²SCAN+rVV10": "1.2e11, 1.7e11, 2.5e11, 3.0e11", "PBEsol": "1.2e11, 1.7e11, 2.5e11, 3.1e11", "RPBE": "1.2e11, 1.7e11, 2.5e11, 3.1e11", "fastest_over_slowest": "1, 1, 1, 1"}, "hopping along the step's foot": {"prefactor": "2.4e12, 2.4e12, 2.4e12, 2.4e12 (from vibrations of 2.1, 2.2 and 2.7 THz at the site, and 2.2 and 2.4 THz across the saddle)", "r²SCAN+rVV10": "8.3e5, 1.6e7, 4.9e8, 3.3e9", "PBEsol": "4.1e6, 5.9e7, 1.2e9, 6.6e9", "RPBE": "4.6e7, 4.0e8, 4.9e9, 1.9e10", "fastest_over_slowest": "55, 25, 9.8, 5.9"}, "descending by a hop": {"prefactor": "7.6e11, 7.6e11, 7.6e11, 7.6e11 (from vibrations of 0.9, 1.2 and 2.2 THz at the site, and 1.5 and 2.0 THz across the saddle)", "r²SCAN+rVV10": "5.8e5, 9.8e6, 2.5e8, 1.5e9", "PBEsol": "7.6e5, 1.2e7, 2.9e8, 1.7e9", "RPBE": "3.6e7, 2.7e8, 2.6e9, 9.2e9", "fastest_over_slowest": "62, 27, 10, 6.2"}, "descending by exchange": {"prefactor": "6.5e11, 6.5e11, 6.5e11, 6.5e11 (assumed to be that for hopping on the terrace, so these rates may be tenfold off or more)", "note": "The barrier is under 3 kT from 25 °C in r²SCAN+rVV10 and PBEsol, and from 100 °C in RPBE. The motion is then no longer by separate hops, and the rate is only a scale.", "r²SCAN+rVV10": "1.7e11, 2.2e11, 3.0e11, 3.6e11", "PBEsol": "5.2e11, 5.4e11, 5.7e11, 5.9e11", "RPBE": "1.7e10, 3.5e10, 8.1e10, 1.3e11", "fastest_over_slowest": "31, 15, 7, 4.6"}}, "sites_and_saddles_in_r²SCAN+rVV10": {"terrace site": {"nearest_neighbours_A": "2 Mg at 3.00, 1 Mg at 3.42, 1 Mg at 3.44", "distance_beyond_the_edge's_row_A": -5.38, "height_over_the_edge's_row_A": 2.46, "most_displaced_atom_of_the_slab": "Mg, by 0.17 Å", "adatom's_Hirshfeld_moment_muB": 0.0, "change_in_the_work_function_eV": 0.06, "atoms_around_the_adatom_A": "In 0.00 0.00 0.00; Mg 1.64 0.57 -2.44; Mg -1.65 0.57 -2.44; Mg 0.00 -2.07 -2.73; Mg 0.00 3.06 -1.57; Mg 3.17 -2.09 -2.84; Mg -3.18 -2.09 -2.84; Mg 3.18 3.16 -1.64; Mg -3.18 3.16 -1.64"}, "saddle on the terrace": {"energy_over_the_terrace_site_eV": 0.044, "nearest_neighbours_A": "1 Mg at 2.99, 1 Mg at 3.01, 1 Mg at 3.48, 1 Mg at 3.53", "distance_beyond_the_edge's_row_A": -6.66, "height_over_the_edge's_row_A": 2.49, "most_displaced_atom_of_the_slab": "Mg, by 0.16 Å", "adatom's_Hirshfeld_moment_muB": 0.0, "change_in_the_work_function_eV": 0.06, "adatom's_rough_share_of_the_motion_along_the_path": 0.96, "atoms_around_the_adatom_A": "In 0.00 0.00 0.00; Mg -0.77 1.91 -2.17; Mg 0.90 -0.84 -2.75; Mg -2.26 -0.81 -2.52; Mg 2.38 1.76 -1.92; Mg 0.83 4.43 -1.36"}, "site at the brink": {"energy_over_the_terrace_site_eV": 0.007, "nearest_neighbours_A": "1 Mg at 3.03, 2 Mg at 3.08", "distance_beyond_the_edge's_row_A": -1.62, "height_over_the_edge's_row_A": 2.44, "most_displaced_atom_of_the_slab": "Mg, by 0.14 Å", "adatom's_Hirshfeld_moment_muB": 0.0, "change_in_the_work_function_eV": 0.09, "atoms_around_the_adatom_A": "In 0.00 0.00 0.00; Mg 0.01 2.27 -2.00; Mg -1.59 -0.46 -2.60; Mg 1.61 -0.46 -2.59; Mg -3.13 2.10 -1.92; Mg 3.16 2.10 -1.92"}, "saddle of the descent by a hop": {"energy_over_the_terrace_site_eV": 0.37, "nearest_neighbours_A": "2 Mg at 2.95", "distance_beyond_the_edge's_row_A": 1.03, "height_over_the_edge's_row_A": 2.16, "most_displaced_atom_of_the_slab": "Mg, by 0.10 Å", "adatom's_Hirshfeld_moment_muB": 0.33, "cell's_moment_muB": 0.45, "change_in_the_work_function_eV": 0.03, "adatom's_rough_share_of_the_motion_along_the_path": 0.96, "atoms_around_the_adatom_A": "In 0.00 0.00 0.00; Mg 1.67 -0.49 -2.38; Mg -1.67 -0.48 -2.38; Mg 0.00 -3.07 -2.79; Mg 1.59 2.06 -4.21; Mg -1.59 2.06 -4.21"}, "saddle of the descent by exchange": {"energy_over_the_terrace_site_eV": 0.042, "nearest_neighbours_A": "1 Mg at 2.84, 1 Mg at 2.94, 1 Mg at 3.06, 1 Mg at 3.38", "distance_beyond_the_edge's_row_A": -1.04, "height_over_the_edge's_row_A": 1.96, "most_displaced_atom_of_the_slab": "Mg, by 0.81 Å", "adatom's_Hirshfeld_moment_muB": 0.0, "change_in_the_work_function_eV": 0.08, "adatom's_rough_share_of_the_motion_along_the_path": 0.42, "atoms_around_the_adatom_A": "In 0.00 0.00 0.00; Mg -0.44 2.26 -1.66; Mg 1.33 -1.25 -2.31; Mg -1.84 -1.11 -2.18; Mg 2.71 1.38 -1.49; Mg -3.50 1.44 -1.55"}, "site at the step's foot": {"energy_over_the_terrace_site_eV": -0.861, "nearest_neighbours_A": "2 Mg at 2.94, 2 Mg at 2.96, 1 Mg at 3.05", "distance_beyond_the_edge's_row_A": 2.61, "height_over_the_edge's_row_A": -0.2, "most_displaced_atom_of_the_slab": "Mg, by 0.16 Å", "adatom's_Hirshfeld_moment_muB": 0.0, "change_in_the_work_function_eV": 0.07, "atoms_around_the_adatom_A": "In 0.00 0.00 0.00; Mg 1.67 -0.02 -2.42; Mg -1.68 -0.02 -2.42; Mg 1.62 -2.45 -0.31; Mg -1.62 -2.46 -0.31; Mg 0.00 2.59 -1.61; Mg 0.00 -2.65 -3.00"}, "saddle along the step's foot": {"energy_over_the_terrace_site_eV": -0.478, "nearest_neighbours_A": "1 Mg at 2.88, 1 Mg at 2.99, 1 Mg at 3.17, 1 Mg at 3.18", "distance_beyond_the_edge's_row_A": 3.17, "height_over_the_edge's_row_A": -0.17, "most_displaced_atom_of_the_slab": "Mg, by 0.37 Å", "adatom's_Hirshfeld_moment_muB": 0.0, "change_in_the_work_function_eV": 0.07, "adatom's_rough_share_of_the_motion_along_the_path": 0.92, "atoms_around_the_adatom_A": "In 0.00 0.00 0.00; Mg 0.00 -0.62 -2.81; Mg 0.00 -2.94 -0.51; Mg -1.57 2.08 -1.82; Mg 1.57 2.08 -1.82; Mg -3.14 -0.57 -2.39; Mg 3.15 -0.57 -2.39"}}, "clean_surface": {"work_function_eV": {"r²SCAN+rVV10": 3.79, "PBEsol": 3.72, "RPBE": 3.6}}, "free_atom": {"moment_muB": {"r²SCAN+rVV10": 1.0, "PBEsol": 1.0, "RPBE": 1.0}}, "run_times": ["r²SCAN+rVV10 relaxation of a bulk metal in the DFT code (2 atoms): 15 s on 8 vCPUs (AMD EPYC).", "r²SCAN+rVV10 relaxation of a clean slab (108 atoms): 662 s on 16 vCPUs (Intel Xeon 6975P-C).", "search for sites and paths on the learned potential PET-MAD-S v1.6.0 (109 atoms): 339 s on 8 vCPUs (AMD EPYC).", "r²SCAN+rVV10 single points that steer the search in the DFT code, 7 runs (109 atoms): 10 to 23 s each on one H100.", "search for sites and paths on the learned potential PET-MAD-S v1.6.0, corrected to the DFT points so far, 4 runs (109 atoms): 233 to 779 s each on 8 vCPUs (AMD EPYC, Intel Xeon).", "r²SCAN+rVV10 points that settle a minimum, and its search for lower states, in the DFT code, 3 runs (109 atoms): 36 to 50 s each on one H100.", "r²SCAN+rVV10 points that settle a saddle, and its search for lower states, in the DFT code, 4 runs (109 atoms): 38 to 64 s each on one H100.", "r²SCAN+rVV10 single point of a clean slab, with the search for lower states, in the DFT code (108 atoms): 617 s on 16 vCPUs (AMD EPYC).", "r²SCAN+rVV10 states of a free atom in the DFT code (1 atoms): 169 s on 8 vCPUs (AMD EPYC).", "r²SCAN+rVV10 single points for the adatom's vibrations in the DFT code, 6 runs (109 atoms): 22 to 46 s each on one H100.", "PBEsol relaxation of a bulk metal in the DFT code (2 atoms): 7 s on 8 vCPUs (AMD EPYC).", "PBEsol relaxation of a clean slab, 2 runs (108 atoms): 31 to 399 s each on 16 vCPUs (AMD EPYC, AMD EPYC 9755).", "PBEsol single point of a clean slab, with the search for lower states, in the DFT code (108 atoms): 446 s on 16 vCPUs (Intel Xeon 6975P-C).", "PBEsol states of a free atom in the DFT code (1 atoms): 49 s on 8 vCPUs (AMD EPYC).", "PBEsol points that settle a minimum, and its search for lower states, in the DFT code, 3 runs (109 atoms): 25 to 29 s each on one H100.", "PBEsol points that settle a saddle, and its search for lower states, in the DFT code, 4 runs (109 atoms): 26 to 31 s each on one H100.", "RPBE relaxation of a bulk metal in the DFT code (2 atoms): 7 s on 8 vCPUs (AMD EPYC).", "RPBE relaxation of a clean slab, 2 runs (108 atoms): 67 to 487 s each on 16 vCPUs (Intel Xeon).", "RPBE single point of a clean slab, with the search for lower states, in the DFT code (108 atoms): 505 s on 16 vCPUs (AMD EPYC 9755).", "RPBE states of a free atom in the DFT code (1 atoms): 86 s on 8 vCPUs (AMD EPYC).", "RPBE points that settle a minimum, and its search for lower states, in the DFT code, 3 runs (109 atoms): 28 to 34 s each on one H100.", "RPBE points that settle a saddle, and its search for lower states, in the DFT code, 4 runs (109 atoms): 39 to 53 s each on one H100."]}